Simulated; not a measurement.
{"material": "amorphous Ni₅₀Ta₅₀", "nominal_atomic_percent": {"Ni": 50.0, "Ta": 50.0}, "how_its_cells_were_made": "The learned potential PET-MAD-S 1.6 cooled 6 melts of about 100 atoms (starting temperature 2200 to 2400 K) at 18 to 19 K/ps, with its pressure corrected to DFT's, to 45% of their starting temperature, and then to 300 K in a few ps. VASP, in r²SCAN at one k-point, without spin, then relaxed each glass's atoms and volume at 0 K. So fast a quench leaves more disorder than a real glass has, and the composition may really crystallise or unmix.", "cell": "Number 5 of 6. One cell's values scatter about the glass's.", "atoms_in_the_cell": {"Ni": 50, "Ta": 50}, "structure": {"method": "A learned potential's quench, relaxed in r²SCAN by VASP.", "cubic_cell_side_angstrom": 11.281, "positions_angstrom": {"Ni": [[3.3, 8.27, 8.66], [2.16, 6.52, 5.92], [3.94, 5.95, 1.22], [6.6, 9.64, 1.04], [8.75, 1.56, 0.83], [9.68, 6.53, 9.15], [9.46, 7.63, 6.86], [10.61, 7.19, 2.71], [8.69, 8.82, 2.04], [7.45, 1.6, 6.82], [5.37, 3.13, 11.07], [1.08, 10.07, 4.56], [0.69, 5.5, 4.28], [0.04, 7.7, 5.24], [8.56, 1.98, 4.69], [3.04, 5.44, 3.54], [5.55, 10.67, 5.98], [4.62, 7.39, 3.77], [4.61, 5.02, 9.87], [2.43, 6.79, 10.71], [3.53, 1.35, 3.28], [7.21, 9.11, 6.34], [8.06, 11.0, 5.36], [6.14, 2.3, 1.92], [10.39, 0.29, 4.61], [5.17, 11.18, 2.18], [10.19, 1.9, 2.67], [1.83, 1.32, 7.85], [9.56, 8.94, 9.14], [2.19, 0.43, 10.31], [5.4, 9.11, 8.2], [4.13, 3.3, 4.53], [6.02, 7.31, 1.76], [4.09, 3.53, 2.02], [4.01, 1.41, 0.62], [4.44, 3.94, 7.49], [2.3, 3.66, 8.55], [0.28, 3.24, 7.31], [8.12, 5.52, 7.33], [7.95, 3.42, 11.03], [7.36, 5.56, 9.73], [8.56, 10.64, 7.84], [4.44, 5.59, 5.61], [2.0, 8.93, 6.42], [0.98, 0.84, 3.12], [1.5, 8.24, 1.51], [10.38, 4.6, 2.74], [9.13, 3.55, 6.51], [7.04, 9.76, 9.9], [1.74, 1.95, 1.02]], "Ta": [[0.09, 10.74, 8.99], [1.76, 3.3, 3.06], [11.13, 5.61, 6.99], [8.34, 0.09, 2.76], [2.52, 10.89, 1.64], [6.51, 0.9, 11.18], [9.45, 5.53, 0.43], [4.52, 10.38, 10.59], [9.42, 3.97, 9.03], [4.08, 8.69, 1.63], [4.02, 1.87, 9.33], [6.89, 6.89, 5.34], [8.12, 3.42, 2.68], [6.7, 3.83, 5.77], [10.83, 7.96, 11.24], [7.54, 7.83, 8.37], [1.09, 5.76, 1.5], [6.37, 9.37, 3.67], [8.95, 1.22, 9.58], [11.02, 9.8, 2.5], [10.69, 9.85, 6.49], [11.16, 0.43, 0.52], [2.06, 9.24, 10.55], [2.07, 7.81, 3.8], [4.45, 1.71, 6.48], [7.89, 7.65, 11.22], [10.76, 3.32, 0.55], [4.43, 8.17, 6.11], [5.61, 5.02, 3.4], [6.1, 1.28, 4.22], [3.65, 10.42, 4.41], [2.82, 5.98, 8.2], [0.48, 2.25, 9.62], [6.39, 5.11, 0.7], [9.43, 5.69, 4.93], [2.71, 3.94, 11.22], [0.52, 5.25, 9.91], [9.1, 8.73, 4.5], [6.6, 3.09, 8.79], [6.13, 0.23, 8.37], [10.07, 1.27, 6.99], [8.07, 6.42, 2.79], [1.65, 1.15, 5.46], [5.08, 7.51, 10.35], [0.61, 7.97, 8.42], [2.23, 4.03, 5.89], [5.65, 6.0, 7.79], [9.02, 10.28, 11.24], [3.25, 10.64, 7.71], [10.84, 3.08, 4.77]]}}, "density": {"method": "The volume that VASP's r²SCAN gave after the learned potential's quench.", "known_error": "Against 31 measured amorphous metals it was 3% high on average, and its root-mean-square error in a change was 9%.", "g_per_cm3": 13.9}, "resistivity": {"method": "Calculated by the Kubo–Greenwood formula, in r²SCAN without spin, by our plane-wave PAW DFT code, at 500 eV on a shifted 3×3×3 mesh. The formula's delta function is broadened to a half-width of 0.1 eV at 1/e of its height. The conductivity is averaged over the axes. The structure is VASP's relaxed one, with no thermal motion, so the temperature enters only by the Fermi function. Spin–orbit coupling, localisation beyond the cell, and a real sample's impurities, voids and surfaces are left out.", "known_error": "It narrowly missed our bar on 93 measured amorphous metals with under 40% of Mn, Fe and Co. It was about 10% low on average, and the root-mean-square error of the logarithm was 26% (32% among films), against 53% for one constant. By a split made afterwards, the 71 that are based on transition metals give 21% against 28%, with 83% of clearly different pairs in the right order, where our bar is 85%. All ten that measure over 300 µΩ cm came out at 0.4 to 0.7 of that. Only one of the 93 held nitrogen, and none was a boride or phosphide of an early transition metal.", "cautions": ["Some of these results are doubtful; see the notes after them."], "at_300_k_microohm_cm": 168.0, "at_other_broadenings_microohm_cm": {"0.05 eV": 178.0, "0.2 eV": 157.0, "0.4 eV": 147.0}, "notes_on_the_results": {"cautions": ["In this cell, the program found no broadening at which the conductivity is level at 300 K.", "Among the checked alloys that were calculated at 100 to 200 µΩ cm, one constant did as well as this method (22%), so a small difference from another such alloy may not be real."]}}, "density_of_states": {"method": "Our sums over the same levels, in r²SCAN without spin, by our plane-wave PAW DFT code, each broadened by exp(−x²/s²) with s = 0.15 eV, and counting both spins.", "known_error": "It wasn't checked against measurements. A measured Sommerfeld coefficient is larger than the bare one, by the electrons' coupling to vibrations and spins.", "at_the_fermi_level_per_ev_and_atom": 0.83}, "run_times": ["r²SCAN ground state and Kubo–Greenwood sums in our DFT code (100 atoms): 339 s on 16 vCPUs (AMD EPYC)."]}